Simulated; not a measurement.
{"reaction": "[Pt(C₂H₈N₂)(H₂O)₂]²⁺ ⇌ [Pt(C₂H₈N₂)(OH)(H₂O)]⁺ + H⁺", "what": "Loss of a proton from Pt(II) with 1 × ethylenediamine, at a net charge of +2", "ligand": {"name": "ethylenediamine", "as_a_neutral_molecule": "C₂H₈N₂", "SMILES_without_its_movable_protons,_and_with_its_donors_numbered": "[NH2:1]CC[NH2:2]"}, "about": "An equilibrium in water at 25 °C and infinite dilution, of the sort that decides what wet etches, cleans and polishes dissolve and keep in solution. A complex here has one central atom, and is given in its lowest form found, with whatever number of bound waters that has. Ions and ligands are crossed to fill series, so many of these species would really precipitate, polymerise or react further, or form too slowly to be seen, and none of that is considered.", "series": ["Loss of a proton from M(II) with 1 × ethylenediamine, at a net charge of +2", "Loss of a proton from Pt(II) with 1 × L, at a net charge of +2", "Loss of a proton from Pt(II) with n × ethylenediamine, at a net charge of +2", "Loss of a proton from Pt(II) with 1 × ethylenediamine, at a net charge of q"], "method": {"solvent": "There are two models of the water, both inside a continuum. The fuller one gives each solute 12 explicit outer waters, beyond any that are bound to its centre. The other has no outer waters. The continuum has no hydrogen bonds, and hydrates small or highly charged ions too weakly, so without outer waters a reaction that neutralises charge is often too favourable by many powers of ten.", "structures": "The learned potential OrbMol-v2, with a cheap continuum and corrections from DFT, searched the number of bound waters, the donors, the protons' places, the shape and the conformation. The lowest forms were then relaxed in B3LYP-D4 by PySCF, in C-PCM water with SMD's radii, with def2-SVP on H to F, def2-TZVP on heavier atoms (less the main groups' f functions), and diffuse functions on N, chalcogens and halogens. They were ranked by their free energy in ωB97M-V, the main method, less 8 kJ/mol for each bound water, which is our estimate of its gain from outer waters. The lowest was given outer waters, as were any close second and any likely form with one or two more bound waters, which may last only among outer ones. The lowest of those was then taken, by that method and the potential's vibrations, or by DFT's own where those were in doubt. It's used in every method. The model with no outer waters uses the form from which that cluster was begun, which needn't be its own lowest. Except under its clusters, a species is described below as it is with no outer waters.", "outer_waters": "The learned potential searched about 250 arrangements of the outer waters on that form, and B3LYP-D4 relaxed the whole of the likeliest cluster in which the solute keeps its protons and ligands. Its vibrations are from one-sided differences of DFT's forces, less the potential's estimate of their anharmonic error. A solute X has the chemical potential of X(H₂O)₁₂, less that of (H₂O)₁₂ at a twelfth of the liquid's concentration. One minimum so stands for the liquid's many arrangements. Bound waters may come off as it relaxes, which leaves more than 12 outer ones, and those further ones are subtracted at water's own chemical potential. The solute's conformation isn't searched again among the waters, so it may keep an inner hydrogen bond that they would really open. A free ligand, or an ion with only water's ligands, usually has the mean of two or three independent searches. Any CCSD(T) value with outer waters is ωB97M-V's, plus what CCSD(T) changes in the reaction without them, in which each proton is for this counted as H₃O⁺ less H₂O. There is none if a species has another form among the waters.", "free_energies": "All methods share the terms for nuclear motion: a rigid rotor with B3LYP-D4's unscaled harmonic vibrations, from differences of its forces, with Grimme's free-rotor entropy for modes under about 100 cm⁻¹. Small imaginary wavenumbers, which waters' nearly free turns often give, count as real. The terms include the spin's multiplicity and the symmetry number, which for a complex and its clusters is that of its donors on the nearest ideal polyhedron, halved if it's chiral and its ligand isn't. A linear complex has the whole molecule's, if that is larger. Other forms, conformers and orbital degeneracy aren't counted. Solutes are at 1 mol/L, and water is the pure liquid.", "energies": "Final energies are single points by PySCF, in the def2-TZVPD basis with density fitting, in SMD's continuum of water at 25 °C, with SMD18's radii for Br and I and at least 2 Å for each metal. Elements past Kr have def2's scalar-relativistic core potentials, and there is no other relativity, no spin–orbit coupling and no counterpoise correction. The second continuum is C-PCM, with 1.2 times the van der Waals radii (1.32 Å for H, and at least 2.4 Å for metals) and no surface tensions. The values in a vacuum are on the same structures. There most ions with two or more negative charges don't bind their last electrons, which only the basis holds in. CCSD(T) is a composite estimate of its basis limit in a vacuum, with ωB97M-V's solvation energy added: Hartree–Fock in quadruple zeta, MP2's correlation extrapolated from triple and quadruple zeta (both by PySCF), and Psi4's DLPNO-CCSD(T) less its local MP2 in triple zeta, with its normal cut-offs, but for a tight one on pairs and looser ones on triples. The bases are jun-cc-pV(n+d)Z for H, B to F and Al to Cl, cc-pwCVnZ for the d block, and aug-cc-pwCVnZ less its highest diffuse shell for the heavier p block, with core potentials from Cu on. The d block's outer cores and the heavier p block's d shells are correlated, and other cores are frozen. On 14 small reactions of ours, the local approximation was 0.014 eV (0.6% of their mean size) from canonical CCSD(T) on average, and at most 0.04 eV (3%), and bound every complex a little too weakly.", "water": "With outer waters, a water molecule's chemical potential is the step from (H₂O)₁₂ to (H₂O)₁₃, by the means of about 16 searches of each. Without them, it's that of one molecule in the continuum, at 55.34 mol/L.", "protons": "With outer waters, the proton's chemical potential is calculated, as the step from (H₂O)₁₂ to H⁺(H₂O)₁₂. Without them it isn't calculated: its hydration free energy is −1112.5 kJ/mol, which Tissandier and colleagues derived from measurements (as given by Kelly, Cramer and Truhlar, J. Phys. Chem. B 111, 408).", "properties": "Charges, spins and Wiberg's bond orders are of ωB97M-V's orbitals in SMD, in intrinsic atomic orbitals that are built on the free atoms' Hartree–Fock orbitals. The frontier levels are that calculation's too, where the lowest empty one is often a diffuse state, and the dipole is about the centre of mass.", "tests": "Of 464 species that were searched again with twice the starts, 13 came out over 14 kJ/mol lower with outer waters, which is 2.5 powers of ten in a constant, and 13 as much higher. The largest fall was 25 kJ/mol. Of 925 searches of outer waters on ions that had several, 1 ended over 25 kJ/mol above their middle one, or the lower of two. Such a stray is left out, but wouldn't be noticed in a complex with a ligand, which nearly always has only one. In 189 reactions with no outer waters, ωB97M-V/def2-QZVPPD was 2.9 kJ/mol from the main method on average (4.2% of their free energies' mean size). In 189 reactions with no outer waters, ωB97M-V by Psi4 was 0.9 kJ/mol from the main method on average (1.3% of their free energies' mean size).", "runs": "The runs below include those on rival forms, whose warnings needn't apply to the forms that are used."}, "results": [{"model": "with 12 outer waters", "equation": "[Pt(C₂H₈N₂)(H₂O)₂]²⁺ ⇌ [Pt(C₂H₈N₂)(OH)(H₂O)]⁺ + H⁺", "known_error": "Against 183 pKa values of complexes and oxoacids that were measured, or follow from measured constants, ωB97M-V's values with 12 outer waters were 1.6 powers of ten off on average (26% of their mean size), with a mean error of −0.3. The other methods' average misses were: PBE0-D3(BJ) 2.2, r²SCAN-D4 2.6, CCSD(T) 2.1 (on 81). Between like-charged cases that differ only in the ion or the ligand, the 1548 changes were off by 55% of their measured mean size, and 90% of the 1221 of a power of ten or more had the right sign. Within one oxidation state, the 563 changes were off by 80% of their measured mean size, and 85% of the 362 of a power of ten or more had the right sign. The check of ωB97M-V, whose marks were 2 powers of ten, 50% and 85%, was missed. For the 27 with this case's charges, the mean error was −0.4, with a standard deviation of 1.6. Too few have this ion or this ligand to give an error for those.", "scatter": "Independent searches of one solute's outer waters scatter by about 6 kJ/mol, which here is a standard deviation of about 1.4 in the value.", "pKa": {"ωB97M-V": 5.4, "PBE0-D3(BJ)": 4.0, "r²SCAN-D4": 3.2, "CCSD(T)": 4.9}, "agreement": "The 4 methods agree in sign, and span 2.2, or 41% of ωB97M-V's value. They share the structures and the model of the water, whose errors aren't in that spread."}, {"model": "with no outer waters", "equation": "[Pt(C₂H₈N₂)(H₂O)₂]²⁺ ⇌ [Pt(C₂H₈N₂)(OH)(H₂O)]⁺ + H⁺", "known_error": "Against 184 pKa values of complexes and oxoacids that were measured, or follow from measured constants, ωB97M-V's values with no outer waters were 3.7 powers of ten off on average (61% of their mean size), with a mean error of −1.6. The other methods' average misses were: PBE0-D3(BJ) 3.7, r²SCAN-D4 3.6, LC-ωPBE-D3(BJ) 3.8, CCSD(T) 4.3 (on 98). Between like-charged cases that differ only in the ion or the ligand, the 1583 changes were off by 91% of their measured mean size, and 87% of the 1256 of a power of ten or more had the right sign. Within one oxidation state, the 564 changes were off by 118% of their measured mean size, and 85% of the 363 of a power of ten or more had the right sign. The check of ωB97M-V, whose marks were 2 powers of ten, 50% and 85%, was missed. For the 27 with this case's charges, the mean error was −3.1, with a standard deviation of 2.6. Too few have this ion or this ligand to give an error for those.", "pKa": {"ωB97M-V": 1.8, "PBE0-D3(BJ)": 3.9, "r²SCAN-D4": 2.3, "LC-ωPBE-D3(BJ)": 4.5, "CCSD(T)": 2.9}, "agreement": "The 5 methods agree in sign, and span 2.7, or 150% of ωB97M-V's value. They share the structures and the model of the water, whose errors aren't in that spread.", "in_another_continuum": {"ωB97M-V in C-PCM": -0.7}}], "free_energy's_parts_kJ_per_mol": {"ωB97M-V energy in a vacuum": 617.6, "ωB97M-V SMD solvation": 558.5, "the protons' cited hydration": -1112.5, "B3LYP-D4 nuclear motion, with spin and symmetry": -53.3, "total with no outer waters": 10.2, "ωB97M-V change to the model with outer waters": 20.8, "total with 12 outer waters": 31.0}, "species": [{"species": "[Pt(C₂H₈N₂)(H₂O)₂]²⁺", "spin": "singlet", "spins_tried": ["singlet"], "coordination_number": 4, "shape": "square planar", "opposite_each_other": ["H₂O and amine N of C₂H₈N₂", "H₂O and amine N of C₂H₈N₂"], "bonds_to_the_centre": [{"donor": "amine N of C₂H₈N₂", "B3LYP-D4_lengths_Å": [2.028, 2.029], "ωB97M-V_bond_orders": [0.52, 0.52]}, {"donor": "H₂O", "B3LYP-D4_lengths_Å": [2.094, 2.096], "ωB97M-V_bond_orders": [0.29, 0.29]}], "ωB97M-V_charges_e": {"Pt": 0.83, "C₂H₈N₂": 0.76, "H₂O, on average": 0.21}, "most_positive_proton": {"on": "O", "ωB97M-V_charge_e": 0.452, "B3LYP-D4_bond_length_Å": 0.975}, "ωB97M-V_levels_eV": {"highest filled": -9.912, "lowest empty": 0.468}, "ωB97M-V_dipole_D": 1.89, "ωB97M-V_SMD_solvation_energy_kJ_per_mol": -875.4, "CCSD_T1_diagnostic": 0.0136, "B3LYP-D4_zero_point_energy_kJ_per_mol": 443.0, "symmetry_number": 2, "searched": {"relaxations by the learned potential": 352, "constitutions ranked by DFT": 11, "forms that DFT began to relax": 7}, "B3LYP-D4_harmonic_wavenumbers_cm⁻¹": "40 100 146 150 164 171 211 293 328 429 434 482 571 576 610 627 728 766 787 804 893 895 1001 1018 1065 1115 1158 1212 1274 1318 1326 1379 1427 1453 1458 1572 1575 1582 1592 3090 3090 3150 3160 3439 3440 3504 3504 3704 3707 3772 3774", "B3LYP-D4_atoms_Å": "Pt 0.000 0.000 0.000; N 1.217 0.107 -1.620; C 1.004 1.407 -2.329; C 0.809 2.475 -1.273; N -0.244 1.986 -0.329; H 1.066 -0.681 -2.261; H 2.191 0.036 -1.300; H 1.862 1.627 -2.978; H 0.103 1.301 -2.949; H 0.504 3.433 -1.715; H 1.730 2.624 -0.693; H -0.222 2.523 0.545; H -1.177 2.134 -0.735; O 0.297 -2.063 0.220; O -1.269 0.023 1.666; H -0.380 -2.490 0.777; H -2.061 -0.532 1.543; H 1.153 -2.274 0.635; H -0.837 -0.306 2.475", "its_clusters_with_outer_waters": [{"hydrogen_bonds_given_to_the_outer_waters": 7, "hydrogen_bonds_taken_from_them": 2, "ωB97M-V_charge_on_them_e": 0.42, "B3LYP-D4_bonds_to_the_centre_Å": {"amine N of C₂H₈N₂": [2.034, 2.034], "H₂O": [2.084, 2.09]}, "ωB97M-V_chemical_potential_less_that_with_no_outer_waters_kJ_per_mol": -28.6}], "the_first_cluster's_B3LYP-D4_atoms_Å": "Pt 0.000 0.000 0.000; N 1.213 0.070 -1.632; C 0.888 1.264 -2.465; C 0.497 2.397 -1.536; N -0.540 1.865 -0.606; H 1.124 -0.784 -2.210; H 2.197 0.123 -1.314; H 1.749 1.534 -3.092; H 0.046 1.000 -3.121; H 0.106 3.262 -2.090; H 1.354 2.719 -0.929; H -0.684 2.487 0.204; H -1.445 1.808 -1.089; O 0.623 -1.910 0.553; O -1.272 0.052 1.658; H -0.189 -2.470 0.781; H -2.127 -0.397 1.424; H 1.209 -1.846 1.365; H -0.901 -0.437 2.471; O -1.526 -3.341 0.919; H -2.277 -2.715 0.820; H -1.497 -3.893 0.099; O 3.987 0.181 -0.694; H 4.263 -0.772 -0.753; H 4.665 0.689 -1.163; O 4.557 -2.458 -0.894; H 4.949 -2.832 -0.090; H 3.677 -2.897 -0.980; O 2.888 0.965 1.675; H 3.348 0.727 0.832; H 1.984 1.186 1.386; O 2.189 -1.459 2.634; H 2.563 -0.579 2.353; H 2.939 -2.025 2.868; O -1.338 2.848 2.102; H -1.374 1.869 2.134; H -0.630 3.089 2.718; O -0.322 -1.148 3.757; H -0.690 -2.065 3.780; H 0.624 -1.271 3.519; O -1.241 -3.743 3.616; H -2.098 -3.935 4.025; H -1.409 -3.743 2.645; O 2.026 -3.526 -1.178; H 1.516 -2.996 -0.520; H 1.972 -4.446 -0.879; O -3.456 -1.332 0.900; H -4.198 -1.425 1.519; H -3.853 -1.044 0.063; O 0.910 -2.304 -3.384; H 1.277 -2.888 -2.683; H -0.025 -2.552 -3.450; O -1.172 -4.673 -1.444; H -0.264 -4.425 -1.683; H -1.164 -5.643 -1.426"}, {"species": "[Pt(C₂H₈N₂)(OH)(H₂O)]⁺", "spin": "singlet", "spins_tried": ["singlet"], "coordination_number": 4, "shape": "square planar", "opposite_each_other": ["H₂O and amine N of C₂H₈N₂", "OH and amine N of C₂H₈N₂"], "bonds_to_the_centre": [{"donor": "amine N of C₂H₈N₂", "B3LYP-D4_lengths_Å": [2.03, 2.078], "ωB97M-V_bond_orders": [0.51, 0.41]}, {"donor": "OH", "B3LYP-D4_lengths_Å": [2.016], "ωB97M-V_bond_orders": [0.46]}, {"donor": "H₂O", "B3LYP-D4_lengths_Å": [2.101], "ωB97M-V_bond_orders": [0.28]}], "ωB97M-V_charges_e": {"Pt": 0.79, "C₂H₈N₂": 0.66, "H₂O": 0.19, "OH": -0.64}, "most_positive_proton": {"on": "O", "ωB97M-V_charge_e": 0.448, "B3LYP-D4_bond_length_Å": 0.974}, "ωB97M-V_levels_eV": {"highest filled": -9.067, "lowest empty": 0.68}, "ωB97M-V_dipole_D": 9.81, "ωB97M-V_SMD_solvation_energy_kJ_per_mol": -316.9, "CCSD_T1_diagnostic": 0.0153, "B3LYP-D4_zero_point_energy_kJ_per_mol": 408.6, "symmetry_number": 1, "searched": {"relaxations by the learned potential": 176, "constitutions ranked by DFT": 5, "forms that DFT began to relax": 7}, "B3LYP-D4_harmonic_wavenumbers_cm⁻¹": "67 102 157 161 175 193 217 290 319 419 460 523 555 570 614 714 748 783 888 892 924 1004 1007 1070 1107 1137 1196 1274 1313 1327 1380 1426 1453 1458 1578 1580 1586 3081 3084 3140 3151 3445 3453 3508 3517 3699 3773 3799", "B3LYP-D4_atoms_Å": "Pt 0.000 0.000 0.000; N 1.429 1.509 0.007; C 2.787 0.893 -0.024; C 2.757 -0.342 0.856; N 1.596 -1.180 0.430; H 1.321 2.066 0.862; H 1.323 2.166 -0.773; H 3.006 0.618 -1.065; H 3.547 1.608 0.320; H 3.689 -0.918 0.776; H 2.599 -0.066 1.908; H 1.375 -1.874 1.152; H 1.843 -1.714 -0.412; O -1.627 1.259 -0.431; O -1.389 -1.460 0.047; H -1.499 1.780 -1.244; H -2.423 0.718 -0.589; H -0.974 -2.324 -0.093", "its_clusters_with_outer_waters": [{"hydrogen_bonds_given_to_the_outer_waters": 7, "hydrogen_bonds_taken_from_them": 3, "ωB97M-V_charge_on_them_e": 0.12, "B3LYP-D4_bonds_to_the_centre_Å": {"amine N of C₂H₈N₂": [2.034, 2.058], "OH": [2.054], "H₂O": [2.093]}, "ωB97M-V_chemical_potential_less_that_with_no_outer_waters_kJ_per_mol": -14.9}], "the_first_cluster's_B3LYP-D4_atoms_Å": "Pt 0.000 0.000 0.000; N 1.221 1.650 0.158; C 2.560 1.314 -0.398; C 2.906 -0.098 0.038; N 1.755 -0.980 -0.310; H 1.315 1.902 1.153; H 0.839 2.477 -0.326; H 2.499 1.374 -1.494; H 3.315 2.034 -0.049; H 3.823 -0.459 -0.449; H 3.045 -0.139 1.127; H 1.793 -1.849 0.233; H 1.800 -1.265 -1.302; O -1.749 1.101 0.332; O -1.122 -1.713 -0.164; H -1.972 1.641 -0.502; H -2.513 0.481 0.505; H -1.234 -1.850 -1.127; O 1.953 5.190 2.377; H 2.632 5.308 1.695; H 1.093 5.305 1.906; O 0.437 -3.667 0.633; H -0.229 -2.960 0.356; H -0.058 -4.314 1.156; O 1.707 -4.556 -1.588; H 1.211 -4.298 -0.766; H 1.198 -5.284 -1.975; O -3.424 -0.920 0.792; H -4.128 -1.042 0.137; H -2.612 -1.378 0.407; O -1.152 -1.811 -3.026; H -0.180 -1.991 -3.101; H -1.587 -2.500 -3.549; O 1.457 2.565 2.972; H 1.752 3.501 2.844; H 1.860 2.261 3.798; O -0.521 5.173 1.160; H -0.895 4.377 1.633; H -1.174 5.882 1.259; O -1.247 2.904 2.417; H -0.333 2.685 2.711; H -1.448 2.250 1.712; O -1.711 0.747 -3.855; H -1.491 -0.175 -3.569; H -0.978 1.012 -4.431; O -2.157 2.509 -1.801; H -1.963 1.897 -2.553; H -1.372 3.102 -1.727; O 0.062 4.025 -1.238; H -0.157 4.557 -0.432; H 0.507 4.633 -1.847; O 1.524 -2.237 -2.966; H 1.638 -3.134 -2.553; H 2.078 -2.233 -3.761"}], "run_times": ["a search by a learned potential (OrbMol-v2, with a cheap continuum), with single points and forces by B3LYP-D4 in C-PCM water in PySCF, 3 runs (21 to 22 atoms): 217 to 282 s each on 8 vCPUs (AMD EPYC).", "relaxation of the likeliest forms by B3LYP-D4 in C-PCM water, in PySCF, 3 runs (19 to 22 atoms): 177 to 483 s each on 8 vCPUs (AMD EPYC).", "a search by a learned potential (OrbMol-v2, with a cheap continuum), with single points by B3LYP-D4 in C-PCM water in PySCF (3 atoms): 18 s on 8 vCPUs (AMD EPYC).", "relaxation of the likeliest forms by B3LYP-D4 in C-PCM water, in PySCF (3 atoms): 17 s on 4 vCPUs (AMD EPYC).", "vibrations by B3LYP-D4 in C-PCM water, in PySCF (3 atoms): 5 s on 4 vCPUs (AMD EPYC).", "def2-TZVPD single points in PySCF, in four functionals in SMD water, and in ωB97M-V also in C-PCM and a vacuum, 6 runs (3 to 19 atoms): 11 to 420 s each on 4 vCPUs (AMD EPYC, Intel Xeon).", "vibrations by B3LYP-D4 in C-PCM water, in PySCF, 2 runs (18 to 19 atoms): 171 to 261 s each on 16 vCPUs (AMD EPYC).", "a search of outer waters by a learned potential (OrbMol-v2, with a cheap continuum), 2 runs (54 to 55 atoms): 573 to 583 s each on 32 vCPUs (Intel Xeon).", "relaxation with outer waters by B3LYP-D4 in C-PCM water, in PySCF, 2 runs (54 to 55 atoms): 691 to 955 s each on 16 vCPUs (AMD EPYC, Intel Xeon).", "vibrations with outer waters by B3LYP-D4 in C-PCM water, in PySCF, 4 runs (54 to 55 atoms): 1,465 to 3,044 s each on 32 vCPUs (AMD EPYC).", "def2-TZVPD single points in PySCF, in three functionals in SMD water, 2 runs (54 to 55 atoms): 1,282 to 1,548 s each on 16 vCPUs (AMD EPYC)."]}